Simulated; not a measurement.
{"formula": "Ag2Zn3", "space_group": "I4/mmm", "property": "optical response and colour of a metal", "method": {"name": "r²SCAN", "program": "dft", "known_error": "In our tests on 21 metals, its reflectance near 633 nm missed the measured one by 4 percentage points in the median, but by 19 to 28 in copper, TiN and AuAl₂, and in an earlier test by 38 in VN."}, "notes": ["The spectrum is that of independent particles, without local fields or spin–orbit coupling. The free electrons' damping isn't calculated, but taken as 0.1 eV. The transitions between bands are smeared by 0.1 eV, and their lifetimes, which would smooth peaks and dips, are left out.", "A reflectance is a flat surface's at normal incidence, and the colour is that of its mirror reflection in daylight. They and ε are means over polarisations. The film is free-standing and has that mean ε, and the sunlight is AM1.5G. The sphere is far smaller than the wavelength, and a value for a range is a mean over photon energy. The dip is the lowest clear local minimum from 390 to 750 nm, and its place is only rough.", "r²SCAN puts the filled d bands of Ag too high, so any transitions from them begin too low, in a true metal by some tenths of an eV.", "The lowest plasmon is taken as the first energy at which ε₁ rises through zero with an ε₂ under 2, or under 5 if that zero is sharp. The strongest peak of energy loss can lie far higher. Over 8 eV ε₁ often grazes zero, so the plasmon can be many eV wide, and another zero could have counted. Its energy hasn't been tested against measurement."], "values": {"unscreened_plasma_energy_of_free_electrons_eV": 8.9, "least_unscreened_plasma_energy_over_polarisations_eV": 8.72, "polarisation_of_plasmon_and_onset": "none, as they are those of the mean ε", "lowest_plasmon_eV": 10.08, "interband_onset_eV": null, "reflectance_percent": {"450 nm": 70, "550 nm": 69, "633 nm": 69, "650 nm": 71}, "permittivity_at_633_nm": {"ε1": -13, "ε2": 17}, "dip_in_reflectance": {"wavelength_nm": 600, "reflectance_percent": 68}, "interband_ε2": {"0.5 eV": 36, "0.75 eV": 28, "1 eV": 12, "1.25 eV": 8.9, "1.5 eV": 12, "2 eV": 16, "3 eV": 11, "5 eV": 2.6}, "plasmonic_quality_−ε1/ε2_at_633_nm": 0.8, "colour_CIELAB": {"L*": 87, "a*": -1, "b*": -1, "C*": 1}, "sunlight_absorbed_by_an_opaque_piece_percent": 20, "daylight_through_a_10_nm_film_percent": 21, "width_of_hyperbolic_range_eV": 0.0, "absorption_of_a_small_sphere_in_water_um2_per_um3": {"400 to 700 nm": 13, "700 to 1350 nm": 2.5}, "mean_interband_ε2_from_800_to_2500_nm": 18}, "structure": {"cell": {"a": 2.942, "c": 17.611}, "sites": [["Ag", "4e", 0, 0, 0.3983], ["Zn", "2a", 0, 0, 0], ["Zn", "4e", 0, 0, 0.2043]], "relaxed_in": "r²SCAN", "starting_structure": "a calculated one from the Alexandria database"}, "ground_state": {"method": "r²SCAN", "program": "dft", "energy_above_hull_meV_per_atom": 26, "magnetic_order": "none"}, "notes_on_the_results": {"notes": ["The free electrons' plasma energy is 8.90 eV (9.0 across c and 8.7 along c). With the transitions between bands, the lowest plasmon lies at 10.08 eV, where the mean ε₁ rises through zero and ε₂, with the free electrons' part, is 1.7.", "Up to 8 eV, the mean ε₂ of the transitions between bands has a local peak of 17 at 2.2 eV. It is already over 1 at 0.3 eV, the lowest energy that is looked at, so no onset is given. A clear window, in which it stays under 1 just above the plasmon, is looked for only where the plasmon lies under 5 eV.", "At 633 nm, depending on the polarisation, it reflects 67% across c and 74% along c, a contrast of 7 points.", "The absorption of a small sphere of it in water has no strong, clear peak between 0.5 and 5 eV, but rises to 191 μm² per μm³ by 5 eV. The sphere's plasmon needs ε₁ near −3.5 and a small ε₂."]}, "run_times": {"this_property": ["r²SCAN single point with independent-particle optics (5 atoms, 1,125 k-points, 62 bands, k·p interpolation between the k-points): 35 s on 4 vCPUs (AMD EPYC)."]}}